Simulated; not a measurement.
{"formula": "GaAl2Sb3", "space_group": "Cc", "property": "quasiparticle band gap", "method": {"name": "G₀W₀ from r²SCAN, without phonons or spin–orbit coupling, but for the values that name the coupling", "program": "dft", "known_error": "In our tests on 16 semiconductors with heavy atoms, none an oxide, G₀W₀ from r²SCAN missed the measured band gap by 0.2 eV on average without spin–orbit coupling, and by 0.13 with it."}, "notes": ["For the gap with spin–orbit coupling, each band edge is moved as the coupling moves it in r²SCAN.", "The DFT code gives the quasiparticle levels, and our own scripts extrapolate them in plane waves and k-points and interpolate them onto a denser mesh of k-points.", "Coordinates of k are in the reciprocal axes of the conventional cell."], "caution": "Some of these results are doubtful; see the notes after them.", "structure": {"cell": {"a": 7.518, "b": 13.024, "c": 7.519, "beta": 109.38}, "sites": [["Ga", "4a", 0, 0.0828, 0], ["Al", "4a", -0.0003, 0.2496, 0.5], ["Al", "4a", 0.0005, 0.4165, 1.0003], ["Sb", "4a", 0.1244, 0.0826, 0.3736], ["Sb", "4a", 0.1244, 0.2489, 0.8752], ["Sb", "4a", 0.1266, 0.4166, 0.3756]], "relaxed_in": "r²SCAN+rVV10", "starting_structure": "a calculated one from the Alexandria database"}, "values": {"band_gap_eV": 1.75, "gap_type": "direct, or nearly so", "valence_top_at": "Γ", "conduction_bottom_at": "Γ", "least_direct_gap_eV": 1.75, "numerical_error_eV": 0.07, "quasiparticle_weight_at_valence_top": 0.78, "quasiparticle_weight_at_conduction_bottom": 0.78, "gap_between_the_same_states_in_r²SCAN_eV": 1.29, "gap_between_the_same_states_with_bare_exchange_eV": 6.0, "band_gap_with_spin_orbit_eV": 1.55, "least_direct_gap_with_spin_orbit_eV": 1.55}, "ground_state": {"method": "r²SCAN+rVV10", "program": "dft", "energy_above_hull_meV_per_atom": 3, "band_gap_eV": 1.27, "band_gap_with_spin_orbit_eV": 1.06, "magnetic_order": "none"}, "notes_on_the_results": {"notes": ["G₀W₀ starts from r²SCAN without rVV10, whose gap on this structure is 1.29 eV.", "Other k-points, in another valley or along a flat band, lie so near an edge in energy that whether the gap is direct is too close to tell. Taken at face value, the conduction band is about as high at the zone-boundary point k = (0, 1, 0) as at Γ.", "In r²SCAN+rVV10 the conduction-band bottom is at the zone-boundary point k = (0, 1, 0), where G₀W₀'s band is too near its own bottom to tell which is lower.", "On 24 k-points, with the screening and the empty bands cut off at 100 eV, G₀W₀'s gap is an unconverged 1.71 eV. Extrapolating the mesh, from 8 and 24 points, changes that by +0.05 eV. Extrapolating the basis, by runs with harder PAW files and cutoffs of up to 260 eV on a coarser mesh, and by a remainder that is fitted to higher cutoffs in small cells, changes it by 0.00 eV. The numerical error is about ±0.07 eV, mostly from the basis."]}, "run_times": {"this_property": ["G₀W₀@r²SCAN quasiparticle energies with their ground state, 4 runs (12 atoms): from 10 s (1 k-point, 852 bands, 100 eV screening cutoff) to 37 s (1 k-point, 1,777 bands, 165 eV screening cutoff) on 4 vCPUs (AMD EPYC), summing to 99 s.", "G₀W₀@r²SCAN quasiparticle energies with their ground state, 2 runs (12 atoms): 44 s (1 k-point, 3,412 bands, 260 eV screening cutoff) and 68 s (24 k-points, 852 bands, 100 eV screening cutoff) on 16 vCPUs (AMD EPYC).", "r²SCAN+rVV10 single point with band energies, 2 runs (12 atoms, 3×3×3 k-mesh): 8 s (bands at 1 k-point) and 12 s (bands at 6 k-points) on 4 vCPUs (Intel Xeon 6975P-C).", "r²SCAN single point, 2 runs (12 atoms): 10 s (3×3×3 k-mesh) and 43 s (5×5×5 k-mesh) on 4 vCPUs.", "r²SCAN single point with band energies (12 atoms, 3×3×3 k-mesh, bands at 76 k-points): 12 s on 16 vCPUs (Intel Xeon).", "r²SCAN single point with band energies, 4 runs (12 atoms, 3×3×3 k-mesh): from 6 s (bands at 1 k-point) to 19 s (bands at 28 k-points) on 4 vCPUs (AMD EPYC), summing to 53 s.", "r²SCAN+SOC single point with band energies (12 atoms, 3×3×3 k-mesh, with a search for the band edges over many further k-points): 28 s on 16 vCPUs (AMD EPYC).", "Together these used 56 vCPU-minutes."]}}